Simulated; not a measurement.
{"formula": "AgZn3InS5", "space_group": "P1", "property": "surface energy and band edges", "of": {"face": "(0 1 2)", "terminations": ["ZnS, with ZnS at 0.60 Å and AgS at 0.90 Å beneath it as cut", "AgS, with ZnS at 0.54 Å beneath it as cut"]}, "method": {"name": "r²SCAN on a slab", "program": "dft"}, "notes": ["The cut breaks 5.5 Zn–S (2.33 to 2.38 Å), 2.2 Ag–S (2.54 to 2.56 Å) and 1.1 In–S (2.47 Å) bonds per nm², for the two new faces together.", "The slab's two sides differ, so its energy and stress are their means, and any pair of numbers is in the order of the terminations.", "The slab is bare and stoichiometric. A learned potential (PET-OMat) chose its cut.", "The remaining notes are on the crystal's structure and ground state.", "r²SCAN puts Cu's and Ag's filled d levels too high, so such a compound's gap is typically 0.6 to 1.1 eV too narrow, and can close."], "caution": "Some of these results are doubtful; see the notes after them.", "structure": {"cell": {"a": 6.433, "b": 6.788, "c": 10.397, "alpha": 70.84, "beta": 89.95, "gamma": 89.91}, "sites": [["Ag", "1a", 0, 0, 0], ["Ag", "1a", 0.498, 0.5224, 0.6046], ["Zn", "1a", 0.0013, 0.1942, 0.5921], ["Zn", "1a", 0.4951, 0.9396, 0.7926], ["Zn", "1a", 0.4966, 0.3366, 0.0077], ["Zn", "1a", 0.496, 0.1272, 0.4069], ["Zn", "1a", 0.9893, 0.3921, 0.2111], ["Zn", "1a", 0.9945, 0.8012, 0.4052], ["In", "1a", 0.4966, 0.7371, 0.1987], ["In", "1a", 0.9962, 0.603, 0.803], ["S", "1a", 0.3585, 0.8151, 0.3969], ["S", "1a", 0.3602, 0.1768, 0.5982], ["S", "1a", 0.3605, 0.3867, 0.2072], ["S", "1a", 0.3802, 0.6019, 0.8181], ["S", "1a", 0.3932, 0.0177, 0.9891], ["S", "1a", 0.8579, 0.9498, 0.785], ["S", "1a", 0.8591, 0.3456, 0.0143], ["S", "1a", 0.8622, 0.1266, 0.4004], ["S", "1a", 0.8807, 0.7168, 0.2165], ["S", "1a", 0.8926, 0.5239, 0.596]], "relaxed_in": "r²SCAN", "starting_structure": "a calculated one from the Materials Project", "slab": {"atoms": 100, "thickness_A": 23.6, "surface_cell": {"a": 6.43, "b": 14.13, "gamma": 90.0}}}, "values": {"mean_surface_energy_J_per_m2": null, "ionisation_energy_eV": null, "electron_affinity_eV": null}, "ground_state": {"method": "r²SCAN", "program": "dft", "energy_above_hull_meV_per_atom": 15, "magnetic_order": "none"}, "notes_on_the_results": {"notes": ["As cut, the slab has an electric field inside, from a polar cut or from charge that passes between its sides, and it wasn't relaxed. Another termination of this face needn't have one. Such a field tilts a slab's levels, and makes its energy depend on its thickness. So its figures are unreliable, and none is given as a value."], "on_the_method": {"known_error": "None applies, since it gives no value."}}, "run_times": {"this_property": ["The learned potential PET-OMat, first guess at the structure, which DFT may not use (20 atoms): 9 s on 4 vCPUs (Intel Xeon).", "The learned potential PET-OMat, screening and relaxations of candidate slabs, 6 runs (at most 128 atoms): from 60 s (1 face) to 9.8 min (19 faces) on 16 vCPUs, summing to 18 min.", "r²SCAN single point, 27 runs: from 15 s (20 atoms, 36 k-points) to 9.8 min (100 atoms, 36 k-points, cell with vacuum) on 16 vCPUs (AMD EPYC), summing to 66 min.", "r²SCAN single point, 2 runs (20 atoms, 32 k-points): 22 to 39 s each on 4 vCPUs (Intel Xeon 6975P-C).", "r²SCAN single point, 2 runs (180 atoms, 18 k-points, cell with vacuum): 8.4 to 10 min each on 32 vCPUs (AMD EPYC).", "r²SCAN relaxation in a fixed cell, 2 runs (3 k-points, cell with vacuum, 5 steps): 61 s (80 atoms) and 98 s (120 atoms) on 16 vCPUs (AMD EPYC).", "r²SCAN single point with band energies (120 atoms, 8 k-points, bands at 11 k-points, cell with vacuum): 5.3 min on 16 vCPUs (AMD EPYC).", "r²SCAN single point with band energies, 2 runs (20 atoms, bands at 1 k-point): 22 s (18 k-points) and 26 s (24 k-points) on 4 vCPUs (AMD EPYC).", "HSE06 single point (20 atoms, 24 k-points): 32 s on 32 vCPUs (Intel Xeon).", "HSE06 single point (80 atoms, 2 k-points, cell with vacuum): 33 min on 16 vCPUs (AMD EPYC).", "Together these used 44 vCPU-hours.", "These runs were for 11 cuts of its faces together."]}}